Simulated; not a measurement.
{"formula": "TlPu2Cl6", "space_group": "P-31m", "property": "relaxed structure and formation energy", "method": {"name": "r²SCAN+rVV10", "program": "dft", "known_error": "On compounds of Pa to Cm in our tests, with or without rVV10, it missed over 50 measured formation enthalpies by 0.07 to 0.08 eV per atom and 147 volumes by 2.2% on average."}, "notes": ["A learned potential took the relaxation's first steps, and DFT finished it. No distortion of lower symmetry was looked for, except any that an order of spins or orbitals brings, so the crystal may be unstable against one.", "The values with spin–orbit coupling rest on a further run, with no atom moved and the spins started along c. All the others leave it out. With Pa to Cm we haven't tested the coupling's effect on the formation energy against measurement, and it can differ much between functionals and between programs.", "The hull is built from a list of measured and predicted phases of these elements, in the same method. Most of those were relaxed by a learned potential and then loosely by DFT, which in a few left the potential's cell as it was.", "In our tests the cohesive energies of Th to Cm missed by up to 1 eV per atom.", "Without spin–orbit coupling, which lowers free atoms of Tl, Pb, Bi and Po, the cohesive energy is too high.", "The density takes Pu's mass number as 244.", "Our list of phases has no other structure of this formula, so none was compared.", "A partly filled 5f shell has several states in r²SCAN, and a calculation can end in one that is up to 0.1 eV per atom above the lowest, with another gap and another ranking of the magnetic orders. In our tests, r²SCAN's volumes for metals with moments on plutonium ran from 6% too small to 10% too large.", "The moments on plutonium are the spins alone, without the orbital moment, which opposes the spin and is usually as large or larger. The real moments on plutonium, and their order, may be quite different, and in many such metals they vanish. With five 5f electrons plutonium's real moment is about 1 μB at most, and with six it is zero, so a larger spin here doesn't mean a larger real moment.", "Plutonium has no stable isotope, so this crystal is radioactive.", "Without a U, r²SCAN+rVV10 can turn an insulating oxide or halide with moments into a metal.", "r²SCAN+rVV10 can give a metal moments that are too large, or that the real one lacks, and can choose the wrong order."], "caution": "Some of these results are doubtful; see the notes after them.", "values": {"formation_energy_eV_per_atom": -2.139, "energy_above_hull_meV_per_atom": 97, "cohesive_energy_eV_per_atom": 4.1, "band_gap_eV": 0.0, "states_at_fermi_level_per_eV_per_atom": 0.62, "unenhanced_sommerfeld_coefficient_mJ_per_K2_per_mol_of_atoms": 1.47, "density_g_per_cm3": 5.07, "volume_Å3_per_atom": 32.93, "magnetic_order": "ferromagnetic", "kind_of_order_is_decided_in_this_method": false, "net_moment_μB_per_formula_unit": 11.0, "formation_energy_with_spin_orbit_eV_per_atom": -2.07, "band_gap_with_spin_orbit_eV": 0.0, "states_at_fermi_level_with_spin_orbit_per_eV_per_atom": 0.74, "dimensions_of_bonding": 3, "is_polar": false, "nearest_neighbours_Å": {"Pu–Cl": 2.79, "Tl–Cl": 3.16}, "neighbours": {"Tl": "6 Cl at 3.16 Å [TlCl₆ octahedron, angles 84 to 96°]", "Pu": "6 Cl at 2.79 Å [PuCl₆ octahedron, angles 80 to 93°]", "Cl": "2 Pu at 2.79 Å (100° apart) and 1 Tl at 3.16 Å"}, "lowest_mixture_of_other_formulas": [{"formula": "Pu2Cl5", "space_group": "C2/c", "share_of_atoms": 0.622, "formation_energy_eV_per_atom": -2.505, "structure_is_from": "OQMD"}, {"formula": "Tl2PuCl5", "space_group": "Pnma", "share_of_atoms": 0.356, "formation_energy_eV_per_atom": -1.904, "structure_is_from": "Alexandria"}, {"formula": "Tl", "share_of_atoms": 0.022}], "energy_above_that_mixture_meV_per_atom": 97}, "structure": {"cell": {"a": 7.377, "c": 6.29}, "sites": [["Tl", "1a", 0, 0, 0], ["Pu", "2d", "1/3", "2/3", 0.5], ["Cl", "6k", 0.3673, 0, 0.2595]], "relaxed_in": "r²SCAN+rVV10", "before_relaxation": {"source": "a calculated one from the Alexandria database", "space_group": "P-31m", "cell": {"a": 7.272, "c": 6.892}, "sites": [["Tl", "1a", 0, 0, 0], ["Pu", "2d", "1/3", "2/3", 0.5], ["Cl", "6k", 0.3702, 0, 0.2734]]}}, "notes_on_the_results": {"notes": ["The states at the Fermi level are averaged over about 0.1 eV. Its bands overlap so little that this average may be what gives it most of them, so they and the Sommerfeld coefficient are only rough.", "Through its 6 Cl, Tl shares corners with 12 Pu. Through its 6 Cl, Pu shares edges with 3 Pu, and corners with 6 Tl.", "The formation energy is relative to hcp Tl, distorted δ-Pu (not its usual form, antiferromagnetic in r²SCAN+rVV10, unlike the real metal) and Cl₂ molecules.", "The magnetic order is undecided, since the lowest states are too close to rank with confidence.", "A distortion to a lower symmetry strains the crystal by up to 0.9% and shifts atoms by up to 0.05 Å, which is averaged out in the structure that is given.", "Any gap is under 0.05 eV, as the valence and conduction bands touch or nearly do. DFT can miss strong correlation in the 5f bands of plutonium, so the real states at the Fermi level may be quite different."]}, "run_times": {"relaxation_and_ground_state": ["The learned potential PET-OMat, first guess at the structure, which DFT may not use (9 atoms): 8 s on 4 vCPUs (AMD EPYC).", "r²SCAN+rVV10 single point, 14 runs (9 atoms, spin-polarised): from 34 s (4×4×4 k-mesh, light settings) to 3.7 min (64 k-points, light settings) on 4 vCPUs, summing to 17 min.", "r²SCAN+rVV10 single point, 14 runs (18 atoms, spin-polarised): from 15 s (48 k-points, light settings) to 1.7 min (160 k-points) on 16 vCPUs, summing to 8.8 min.", "r²SCAN+rVV10 relaxation, 9 runs (spin-polarised): from 42 s (9 atoms, 150 k-points, 2 steps) to 8.2 min (18 atoms, 64 k-points, 15 steps) on 16 vCPUs, summing to 30 min.", "r²SCAN+rVV10 single point with band energies, 2 runs (9 atoms, 300 k-points, spin-polarised): 60 s (bands at 5 k-points) and 68 s (bands at 215 k-points) on 16 vCPUs (AMD EPYC).", "r²SCAN+rVV10 single point with density of states (9 atoms, 64 k-points, 512-point k-mesh for the density of states, spin-polarised): 38 s on 16 vCPUs (AMD EPYC).", "r²SCAN+rVV10+SOC single point with density of states (9 atoms, 64 k-points, 512-point k-mesh for the density of states): 4.6 min on 16 vCPUs (AMD EPYC).", "Together these used 13 vCPU-hours."]}}